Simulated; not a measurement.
{"formula": "ZrRhGa", "space_group": "P6_3/mmc", "property": "orbital make-up of the electronic states", "method": {"name": "r²SCAN, with Löwdin's projections of the states", "program": "our DFT code", "known_error": "In our tests on 61 crystals, our DFT code and VASP agreed within 0.05 eV on a centre and 1 point on a share nine times in ten, but another choice of orbitals often changes a share by 10 to 60% of itself, and typically moves a centre by 0.1 eV, or by 0.3 for an early metal's d and 0.7 for a metal's p."}, "notes": ["Our DFT code projects the states on free atoms' orbitals, made orthogonal by Löwdin's method, and our own script averages over energy, so counts and shares are approximate.", "A shell's centre is the mean energy of the middle 80% of its filled states, over all its element's atoms, and its marks are the means around their 10% and 90% points. Its count includes its share of the bonds, so a formally empty shell has one too.", "Energies are from the Fermi level, and states are counted down to −12 eV, or −17 for Zr 4d, Ga 4s and Ga 4p. A shell may have gaps between its marks, so its centre is a mean and needn't be a level. Weight in a distant band can pull a mark far out, and the centre too.", "Densities of states are of both spins, and are converged to about 5%, except beside narrow peaks and in dips. Those at the Fermi level are averaged over about 0.1 eV, so beside a steep edge they take in its tail.", "The rest of the states lies in shells that aren't named, such as most elements' outer s, or in no orbital, as between the atoms. Most metals' empty p shells aren't projected on, so their neighbours' counts and shares take in part of that weight."], "values": {"filled_shells": {"Zr 4d": {"electrons_per_atom": 3.0, "centre_eV": -2.37, "lower_mark_eV": -5.7, "upper_mark_eV": -0.3}, "Rh 4d": {"electrons_per_atom": 8.3, "centre_eV": -2.68, "lower_mark_eV": -4.2, "upper_mark_eV": -1.2}, "Ga 4s": {"electrons_per_atom": 1.1, "centre_eV": -7.17, "lower_mark_eV": -8.3, "upper_mark_eV": -3.5}, "Ga 4p": {"electrons_per_atom": 2.3, "centre_eV": -2.95, "lower_mark_eV": -5.1, "upper_mark_eV": -0.6}}, "states_at_the_fermi_level_per_eV_per_atom": 0.61, "mean_states_per_eV_per_atom_in_ranges_from_the_fermi_level": {"−1.5 to 0 eV": 0.7, "−0.3 to 0 eV": 0.64, "0 to 0.3 eV": 0.58, "0 to 1.5 eV": 0.55}, "shares_at_the_fermi_level_percent": {"Zr 4d": 49, "Rh 4d": 30, "Ga 4p": 13, "Ga 4s": 3, "the rest": 5}, "states_at_the_fermi_level_per_eV_per_atom_of_its_element": {"Zr 4d": 0.9, "Rh 4d": 0.55, "Ga 4s": 0.051, "Ga 4p": 0.23}}, "structure": {"cell": {"a": 4.466, "c": 5.713}, "sites": [["Zr", "2a", 0, 0, 0], ["Rh", "2c", "1/3", "2/3", 0.25], ["Ga", "2d", "1/3", "2/3", 0.75]], "relaxed_in": "r²SCAN", "starting_structure": "a calculated one from the Alexandria database"}, "ground_state": {"method": "r²SCAN", "program": "our DFT code", "energy_above_hull_meV_per_atom": 77, "magnetic_order": "none"}, "notes_on_the_results": {"notes": ["Within 1.5 eV of the Fermi level the density of states, per eV and atom and averaged over about 0.1 eV, is highest (1.13) at −1.45 eV. It stays above half of that from −1.78 to +0.23 eV, which reaches beyond those 1.5 eV. Within 1.5 eV of the Fermi level it is lowest (0.50) at +0.70 eV.", "The remaining notes are on the crystal's structure and ground state.", "The crystal lies 77 meV per atom above another structure of this formula, one from the Materials Project in space group P-62m."]}, "run_times": {"this_property": ["Our DFT code, r²SCAN single point with density of states (6 atoms, 486 k-points, 3,468-point k-mesh for the density of states): 48 s on 4 vCPUs (Intel Xeon)."]}}